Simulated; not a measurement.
{"formula": "RbBi", "space_group": "P2_1/c", "property": "electric field gradients and quadrupole couplings", "method": {"name": "r²SCAN+rVV10", "program": "dft", "known_error": "In our tests on 74 crystals, 83 quadrupole couplings of various elements lay typically 10% from the measured ones, and within 25% four times in five, though small ones can be far off."}, "notes": ["The gradients are for atoms at rest. Vzz is the tensor's principal value of largest size. A coupling is the size of eQVzz/h, for the isotope's tabulated quadrupole moment Q (Stone, IAEA, INDC(NDS)-0833, 2021, and for Bi arXiv:2503.19488). A site's number counts its element's sites in the structure's order. The gradients are calculated with harder PAW data than usual, which can change the gradients at elements other than Bi by about a tenth.", "Spin–orbit coupling is left out, which can move the gradients at and beside Bi. In our tests it moved some heavy elements' by next to nothing, and Bi's in Bi₂Se₃ by over half.", "The remaining notes are on the crystal's structure and ground state.", "The ground state's band edges weren't searched for again with spin–orbit coupling, so its gap with that may be too wide. The ground state's two gaps alone don't show whether spin–orbit coupling has inverted the bands.", "Without spin–orbit coupling, the gap in r²SCAN+rVV10 of a compound of Pb, Bi or Po can be far wider than the real one, as it is in PbTe and Bi₂Te₃.", "With spin–orbit coupling a gap in r²SCAN+rVV10 is usually too narrow, unless the bands are inverted, so it needn't be nearer the real one than the gap without."], "caution": "Some of these results are doubtful; see the notes after them.", "structure": {"cell": {"a": 14.756, "b": 7.439, "c": 13.919, "beta": 113.95}, "sites": [["Rb", "4e", 0.1051, 0.1985, 0.4682], ["Rb", "4e", 0.1556, 0.5772, 0.6869], ["Rb", "4e", 0.3485, 0.6283, 0.0487], ["Rb", "4e", 0.3807, 0.1337, 0.8603], ["Bi", "4e", 0.077, 0.7025, 0.3827], ["Bi", "4e", 0.1048, 0.0684, 0.7313], ["Bi", "4e", 0.3918, 0.1139, 0.1358], ["Bi", "4e", 0.4279, 0.6506, 0.8146]], "relaxed_in": "r²SCAN+rVV10", "starting_structure": "a calculated one from the Materials Project"}, "values": {"sites": {"Rb1": {"Vzz_1e21_V_per_m2": 3.83, "asymmetry": 0.91, "isotope": "87Rb", "quadrupole_coupling_size_MHz": 12.4, "highest_NQR_line_MHz": 6.98}, "Rb2": {"Vzz_1e21_V_per_m2": -2.45, "asymmetry": 0.83, "isotope": "87Rb", "quadrupole_coupling_size_MHz": 7.91, "highest_NQR_line_MHz": 4.38}, "Rb3": {"Vzz_1e21_V_per_m2": 4.03, "asymmetry": 0.61, "isotope": "87Rb", "quadrupole_coupling_size_MHz": 13.0, "highest_NQR_line_MHz": 6.9}, "Rb4": {"Vzz_1e21_V_per_m2": 2.33, "asymmetry": 0.97, "isotope": "87Rb", "quadrupole_coupling_size_MHz": 7.51, "highest_NQR_line_MHz": 4.3}, "Bi1": {"Vzz_1e21_V_per_m2": -94.5, "asymmetry": 0.36, "Vzz_axis": "at 85° to its shortest bond (to Bi)", "isotope": "209Bi", "quadrupole_coupling_size_MHz": 964, "highest_NQR_line_MHz": 159}, "Bi2": {"Vzz_1e21_V_per_m2": -96.8, "asymmetry": 0.35, "Vzz_axis": "at 85° to its shortest bond (to Bi)", "isotope": "209Bi", "quadrupole_coupling_size_MHz": 988, "highest_NQR_line_MHz": 163}, "Bi3": {"Vzz_1e21_V_per_m2": -95.8, "asymmetry": 0.31, "Vzz_axis": "at 84° to its shortest bond (to Bi)", "isotope": "209Bi", "quadrupole_coupling_size_MHz": 978, "highest_NQR_line_MHz": 162}, "Bi4": {"Vzz_1e21_V_per_m2": -98.1, "asymmetry": 0.4, "Vzz_axis": "at 87° to its shortest bond (to Bi)", "isotope": "209Bi", "quadrupole_coupling_size_MHz": 1001, "highest_NQR_line_MHz": 165}}}, "ground_state": {"method": "r²SCAN+rVV10", "program": "dft", "energy_above_hull_meV_per_atom": 0, "magnetic_order": "none"}, "notes_on_the_results": {"notes": ["By Löwdin's projections, Bi2's p orbital along the axis of Vzz holds 1.67 electrons, and the two across it 1.06 each on average; Bi3's p orbital along the axis of Vzz holds 1.66 electrons, and the two across it 1.07 each on average; Bi4's p orbital along the axis of Vzz holds 1.67 electrons, and the two across it 1.07 each on average. These counts move charge from anions to cations, so they compare only between sites with like neighbours, and to about 0.03 electron. In our tests such counts followed large changes of a gradient, but not always those of about 10%.", "Where the asymmetry is near 1, Vzz's sign and axis say little.", "The remaining notes are on the crystal's structure and ground state.", "Learned potentials relaxed some other structures of this formula and put them higher, and DFT didn't calculate them, so one may still be lower."]}, "run_times": {"this_property": ["r²SCAN+rVV10 single point with electric field gradients (32 atoms, 32 k-points, 800 eV cutoff): 1.8 min on 16 vCPUs (AMD EPYC).", "r²SCAN+rVV10 single point (32 atoms, 32 k-points): 55 s on 16 vCPUs (AMD EPYC).", "Together these used 43 vCPU-minutes."]}}